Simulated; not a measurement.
{"formula": "CsNdTe2", "space_group": "R-3m", "property": "Seebeck coefficient against doping and temperature", "of": {"carriers": "electrons"}, "method": {"name": "Boltzmann equation at a constant relaxation time, on r²SCAN's bands with spin–orbit coupling and without rVV10", "program": "VASP 6.6.1 and BoltzTraP2 26.3.1", "known_error": "In our only tests with gaps over 1 eV in r²SCAN, on three oxides and TiCoSb, whose gaps reach 2.2 eV, it fell short of all 14 measured coefficients, typically by a third. Our checks add no k-points between the lines that a note describes, so a value can occasionally be off by several times what they show, above all where many bands cross near an edge, as in a supercell."}, "notes": ["The bands are VASP's, with its own PAW files, since our DFT code can't give spin–orbit coupling with the PAW files that we made to hold 4f in the core. So their gap without the coupling can differ from the ground state's.", "Each mass is that of one parabolic band with as many electrons and the same conductivity or Seebeck coefficient.", "The values without an axis are for grains of all orientations side by side.", "While one sign of carrier conducts, the coefficient depends on how the relaxation time changes with energy, and not on its length. The second set of values has scattering in proportion to the density of states, which in doped crystals missed measurements by more, nearly always falling short, and sometimes had the wrong sign.", "The highest power factor is sought among the dopings of 10¹⁷ to 10²¹ per cm³ that give the coefficient the carriers' own sign, and leave the Fermi level within 0.5 eV of the gap.", "Doping only moves the Fermi level in the static crystal's bands, which is crude at 10²¹ per cm³. Phonon drag and polarons are left out, and whether the crystal can be so doped or so heated isn't calculated.", "The remaining notes are on the crystal's structure and ground state.", "Nd is calculated as trivalent, with its 4f electrons held in the core, so their moment and levels are left out. Its PAW file is pslibrary's, regenerated with an added f projector that was set by agreement with VASP.", "The gap in r²SCAN+rVV10 is typically 20 to 30% too narrow, by our tests.", "With spin–orbit coupling a gap in r²SCAN+rVV10 is usually too narrow, so it needn't be nearer the real one than the gap without.", "The ground state's values with spin–orbit coupling are our DFT code's without it, plus the changes that VASP finds in r²SCAN, since our DFT code can't add it with our PAW files that hold 4f electrons in the core."], "caution": "The crystal's structure or ground state is in some doubt; see the notes after the results.", "structure": {"cell": {"a": 4.624, "c": 26.644}, "sites": [["Cs", "3a", 0, 0, 0], ["Nd", "3b", 0, 0, 0.5], ["Te", "6c", 0, 0, 0.2324]], "relaxed_in": "r²SCAN+rVV10", "starting_structure": "a measured one from the Crystallography Open Database"}, "values": {"net_doping_per_cm3": [1e+18, 1e+19, 1e+20, 1e+21], "seebeck_coefficient_microvolt_per_K": {"300 K": [-520, -324, -144, -41], "600 K": [-613, -416, -225, -79], "900 K": [-667, -471, -277, -110]}, "seebeck_coefficient_with_scattering_by_density_of_states_microvolt_per_K": {"300 K": [-472, -276, -104, -15], "600 K": [-559, -362, -174, -38], "900 K": [-606, -413, -220, -64]}, "seebeck_coefficient_by_axis_microvolt_per_K": {"a": {"300 K": [-521, -324, -145, -44], "600 K": [-616, -419, -228, -85], "900 K": [-672, -477, -283, -118]}, "c": {"300 K": [-517, -320, -140, -27], "600 K": [-602, -405, -212, -51], "900 K": [-646, -449, -253, -73]}}, "conductivity_over_relaxation_time_1e18_per_ohm_m_s": {"300 K": [0.059, 0.59, 5.7, 48], "600 K": [0.055, 0.55, 5.4, 47], "900 K": [0.052, 0.52, 5.1, 45]}, "conductivity_over_relaxation_time_by_axis_1e18_per_ohm_m_s": {"a": {"300 K": [0.067, 0.67, 6.6, 58], "600 K": [0.064, 0.64, 6.3, 57], "900 K": [0.061, 0.61, 6.0, 56]}, "c": {"300 K": [0.042, 0.42, 4.0, 28], "600 K": [0.038, 0.38, 3.6, 26], "900 K": [0.033, 0.33, 3.2, 23]}}, "undoped_seebeck_coefficient_microvolt_per_K": {"600 K": -95, "900 K": -148}, "undoped_seebeck_coefficient_with_scattering_by_density_of_states_microvolt_per_K": {"600 K": 528, "900 K": 261}, "undoped_seebeck_coefficient_by_axis_microvolt_per_K": {"a": {"600 K": 29, "900 K": -74}, "c": {"600 K": -811, "900 K": -582}}, "undoped_conductivity_over_relaxation_time_1e18_per_ohm_m_s": {"600 K": 3.4e-05, "900 K": 0.0035}, "undoped_conductivity_over_relaxation_time_by_axis_1e18_per_ohm_m_s": {"a": {"600 K": 4.4e-05, "900 K": 0.0045}, "c": {"600 K": 1.5e-05, "900 K": 0.0015}}, "undoped_carriers_of_each_sign_per_cm3": {"600 K": 320000000000000.0, "900 K": 3.8e+16}, "fermi_level_above_the_conduction_band_bottom_eV": {"300 K": [-0.09, -0.03, 0.05, 0.26], "600 K": [-0.24, -0.12, 0.01, 0.25], "900 K": [-0.41, -0.23, -0.04, 0.23]}, "conductivity_mass_in_electron_masses": {"300 K": [0.48, 0.48, 0.49, 0.58], "600 K": [0.51, 0.51, 0.52, 0.6], "900 K": [0.55, 0.55, 0.55, 0.63]}, "seebeck_mass_in_electron_masses": {"300 K": [1.2, 1.2, 1.2, 1.4], "600 K": [1.3, 1.3, 1.3, 1.4], "900 K": [1.3, 1.3, 1.3, 1.3]}, "highest_power_factor_over_relaxation_time_1e10_W_per_m_K2_s": {"300 K": 12, "600 K": 33, "900 K": 57}, "doping_at_that_power_factor_per_cm3": {"300 K": 1e+20, "600 K": 4e+20, "900 K": 6e+20}, "seebeck_coefficient_at_that_power_factor_microvolt_per_K": {"300 K": -132, "600 K": -132, "900 K": -144}, "gap_of_these_bands_eV": 1.25}, "ground_state": {"method": "r²SCAN+rVV10", "program": "our DFT code", "energy_above_hull_meV_per_atom": 0, "magnetic_order_without_4f_moments": "none"}, "notes_on_the_results": {"notes": ["The bands have a gap of 1.25 eV, against a gap of 1.54 eV without spin–orbit coupling. The 4f electrons of Nd are held in the core. That leaves out their moments, which would scatter the carriers, and their levels, which may lie in the gap and trap them.", "Within 0.3 eV of their bottom, the conduction bands have minima at the zone-boundary point k = (0, 0.5, 1) (3 valleys). Here k is in the reciprocal axes of the conventional cell. Valleys with a barrier of under 15 meV between them count as one. Where two bands cross, the interpolation can make the crossing look like a valley.", "The sums count the calculated bands' states within 1.2 eV of the band edges, with BoltzTraP2's limit on the Fermi function's argument (fd._FD_XMAX) set to 60. For the second set, our script finds the mean squared velocity at each energy in bins of 0.005 meV, on up to eight randomly shifted k-meshes.", "BoltzTraP2 interpolated the bands from 401 k-points that symmetry leaves distinct, and misses further points near the edges by about 1 meV. The crystal's lattice planes lie up to 8.9 Å apart, so each k-point near a band edge was put on a line of 16 across the zone, at right angles to those planes. As a check, the sums were repeated with lines of half as many, and with a Fourier series that is smoother from one line to the next, each time with other random shifts. That changes the given tables of Seebeck coefficients and conductivities by 1% or less, with a coefficient's size taken as at least 86 μV/K and at most 500.", "The undoped values hang on the gap, and the coefficient above all on the assumption that electrons and holes have the same relaxation time. At 600 and 900 K the two sets disagree even in its sign, so the bands alone don't settle it. At 600 and 900 K they hold only for a perfect crystal, since a real one's defects can outnumber so few carriers. At 300 K so few carriers cross the gap that they aren't given.", "The remaining notes are on the crystal's structure and ground state.", "The ground state's band edges weren't searched for again with spin–orbit coupling, so its gap with that may be too wide."]}, "run_times": {"this_property": ["VASP, r²SCAN single point, 2 runs (4 atoms): 37 s (32 k-points, light settings) and 94 s (196 k-points) on 4 vCPUs (AMD EPYC).", "VASP, r²SCAN single point with band energies (4 atoms, 50 k-points, bands at 63 k-points): 2.9 min on 4 vCPUs (AMD EPYC).", "VASP, r²SCAN+SOC single point with band energies, 4 runs (4 atoms, 50 k-points): from 2.8 min (bands at 35 k-points) to 12 min (bands at 243 k-points) on 16 vCPUs (AMD EPYC), summing to 23 min.", "BoltzTraP2, band interpolation and Boltzmann transport, 3 runs (4 atoms, 6 bands): from 10 s (301 irreducible k-points) to 13 s (401 irreducible k-points) on 4 vCPUs (AMD EPYC), summing to 34 s.", "BoltzTraP2, band interpolation and search for valleys (4 atoms, 6 bands, 164 irreducible k-points): 3 s on 4 vCPUs (Intel Xeon).", "Together these used 6.4 vCPU-hours."]}}